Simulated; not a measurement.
{"formula": "U(PO4)F2", "space_group": "Pmmn", "property": "Bader charges", "method": {"name": "r²SCAN+rVV10, with Bader's analysis of the density", "program": "our DFT code", "known_error": "In our tests on over 100 crystals, our DFT code's and VASP's mean charges of an element differed by 0.01 e in the median, and by about 0.3 e at most, in perchlorates, where our DFT code's match a calculation with all the electrons."}, "notes": ["A Bader charge is not an oxidation state: in a salt it's usually smaller, and in an alloy it also counts how the atoms share the space.", "Our own script averages the atoms' charges, and gives any maximum of the density on a bond between two like atoms of a non-metal or metalloid to those atoms.", "The values leave out spin–orbit coupling.", "The remaining notes are on the crystal's structure and ground state.", "A partly filled 5f shell has several states in r²SCAN, and a calculation can end in one that is up to 0.1 eV per atom above the lowest, with another gap and another ranking of the magnetic orders.", "The ground state's moments on uranium are the spins alone, without the orbital moments that spin–orbit coupling brings. The real moments on uranium, and their order, may be quite different, or they may vanish.", "r²SCAN puts the filled 5f levels of uranium too high and the empty ones too low, so the real gap may be much wider than r²SCAN's, as it was by 1.5 to 2 eV in our tests of three dioxides.", "With spin–orbit coupling a gap in r²SCAN+rVV10 is usually too narrow, so it needn't be nearer the real one than the gap without.", "r²SCAN+rVV10 can choose the wrong magnetic order, or give one to a crystal that really has none."], "caution": "The crystal's structure or ground state is in some doubt; see the notes after the results.", "structure": {"origin_choice": 2, "cell": {"a": 5.6, "b": 6.859, "c": 7.048}, "sites": [["U", "2a", 0.25, 0.25, 0.2438], ["P", "2b", 0.25, 0.75, 0.0975], ["O", "4e", 0.25, 0.567, 0.2208], ["O", "4f", 0.5255, 0.25, 0.0291], ["F", "4f", -0.0031, 0.25, 0.4473]], "relaxed_in": "r²SCAN+rVV10", "starting_structure": "a calculated one from the Alexandria database"}, "values": {"mean_charges_e": {"U": 3.09, "P": 3.91, "O": -1.44, "F": -0.61}, "mean_basin_volumes_Å3": {"U": 15.7, "P": 2.8, "O": 16.9, "F": 17.5}}, "ground_state": {"method": "r²SCAN+rVV10", "program": "our DFT code", "energy_above_hull_meV_per_atom": 0, "magnetic_order": "antiferromagnetic", "kind_of_order_is_decided_in_this_method": false}, "notes_on_the_results": {"notes": ["The basins leave out 10% of the cell, where the density is under 0.001 electrons per bohr³.", "The remaining notes are on the crystal's structure and ground state.", "The magnetic order is undecided, since the lowest states are too close to rank with confidence.", "The gap depends on the order: in r²SCAN+rVV10 and on the same k-points, another state, with a net moment of 1.0 μB per formula unit, has a gap that is 0.10 eV narrower."]}, "run_times": {"this_property": ["Our DFT code, r²SCAN+rVV10 single point with Bader charges (32 atoms, 90 k-points, spin-polarised): 1.9 min on 16 vCPUs (Intel Xeon)."]}}